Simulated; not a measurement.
{"series": "Binding of C₃H₄N₂, to give Fe(II) with n × pyrazole, at a net charge of +2", "what_changes": "the number of ligands, n", "about": "These values are gathered from the members' own records, and the series may have further members that aren't given here. A pair of members is compared in the methods that have both. The methods disagree on it if two put it in opposite orders, each by more than any stated margin, and it's otherwise too close to tell if one is within that margin. Signs are counted likewise. A percentage is null where the mean size is within the margin. Agreement between methods doesn't show that they're right.", "quantities": [{"quantity": "log₁₀ K of binding, with 12 outer waters", "methods_and_checks": ["Single points in def2-TZVPD and SMD water, with any CCSD(T) in a local approximation (DLPNO) and near its basis limit, on B3LYP-D4's structures and vibrations of the lowest forms that a learned potential proposed, at 25 °C. Any CCSD(T) has ωB97M-V's outer waters. All methods share their arrangements, which scatter by about 6 kJ/mol a solute, so small differences between members may be chance. Against 553 binding constants that were measured, or follow from measured constants, ωB97M-V's values with 12 outer waters were 2.5 powers of ten off on average (50% of their mean size), with a mean error of +1.8. The other methods' average misses were: PBE0-D3(BJ) 3.3, r²SCAN-D4 2.9, CCSD(T) 2.5 (on 131). Between like-charged cases that differ only in the ion or the ligand, the 2741 changes were off by 67% of their measured mean size, and 92% of the 1754 of a power of ten or more had the right sign. Within one oxidation state, the 2708 changes were off by 67% of their measured mean size, and 92% of the 1736 of a power of ten or more had the right sign. The check of ωB97M-V, whose marks were 2 powers of ten, 50% and 85%, was missed."], "members": [{"member": "n = 1", "note": "[Fe(H₂O)₆]²⁺ + C₃H₄N₂ ⇌ [Fe(C₃H₄N₂)(H₂O)₅]²⁺ + H₂O.", "ωB97M-V": 2.6, "PBE0-D3(BJ)": 3.0, "r²SCAN-D4": 2.8}, {"member": "n = 2", "note": "[Fe(C₃H₄N₂)(H₂O)₅]²⁺ + C₃H₄N₂ ⇌ [Fe(C₃H₄N₂)₂(H₂O)₄]²⁺ + H₂O.", "ωB97M-V": 0.8, "PBE0-D3(BJ)": -0.4, "r²SCAN-D4": -0.2}], "agreement": {"all methods": {"on_each_member's_sign": {"agree": 1, "disagree": 0, "too_close_to_tell": 1}, "on_each_pair's_order": {"agree": 1, "disagree": 0}}, "PBE0-D3(BJ) against ωB97M-V": {"on_each_member's_sign": {"agree": 1, "disagree": 0, "too_close_to_tell": 1}, "on_each_pair's_order": {"agree": 1, "disagree": 0}, "mean_difference": -0.4, "mean_absolute_difference_as_percent_of_the_mean_size": 47.1, "mean_absolute_difference_in_changes_between_members_as_percent_of_their_mean_size": 88.9}, "r²SCAN-D4 against ωB97M-V": {"on_each_member's_sign": {"agree": 1, "disagree": 0, "too_close_to_tell": 1}, "on_each_pair's_order": {"agree": 1, "disagree": 0}, "mean_difference": -0.4, "mean_absolute_difference_as_percent_of_the_mean_size": 35.3, "mean_absolute_difference_in_changes_between_members_as_percent_of_their_mean_size": 66.7}}}, {"quantity": "log₁₀ K of binding, with no outer waters", "methods_and_checks": ["Single points in def2-TZVPD and SMD water, with any CCSD(T) in a local approximation (DLPNO) and near its basis limit, on B3LYP-D4's structures and vibrations of the lowest forms that a learned potential proposed, at 25 °C. Each species' form was chosen by ωB97M-V, allowing for outer waters, and so needn't be its lowest without them, or in another method. Against 553 binding constants that were measured, or follow from measured constants, ωB97M-V's values with no outer waters were 9.3 powers of ten off on average (185% of their mean size), with a mean error of +9.3. The other methods' average misses were: PBE0-D3(BJ) 10.0, r²SCAN-D4 10.1, LC-ωPBE-D3(BJ) 10.4, CCSD(T) 9.1 (on 188). Between like-charged cases that differ only in the ion or the ligand, the 2741 changes were off by 121% of their measured mean size, and 93% of the 1754 of a power of ten or more had the right sign. Within one oxidation state, the 2708 changes were off by 120% of their measured mean size, and 93% of the 1736 of a power of ten or more had the right sign. The check of ωB97M-V, whose marks were 2 powers of ten, 50% and 85%, was missed."], "members": [{"member": "n = 1", "note": "[Fe(H₂O)₆]²⁺ + C₃H₄N₂ ⇌ [Fe(C₃H₄N₂)(H₂O)₅]²⁺ + H₂O.", "ωB97M-V": 1.5, "PBE0-D3(BJ)": 2.2, "r²SCAN-D4": 1.7, "LC-ωPBE-D3(BJ)": 2.5}, {"member": "n = 2", "note": "[Fe(C₃H₄N₂)(H₂O)₅]²⁺ + C₃H₄N₂ ⇌ [Fe(C₃H₄N₂)₂(H₂O)₄]²⁺ + H₂O.", "PBE0-D3(BJ)": 0.2, "r²SCAN-D4": -0.3}]}, {"quantity": "the product's shortest bond from the centre to that ligand, in Å", "methods_and_checks": ["B3LYP-D4 in C-PCM water, with no outer waters. Each species' form was chosen by ωB97M-V, allowing for outer waters, and so needn't be its lowest without them, or in another method."], "members": [{"member": "n = 1", "note": "In [Fe(C₃H₄N₂)(H₂O)₅]²⁺.", "B3LYP-D4": 2.111}, {"member": "n = 2", "note": "In [Fe(C₃H₄N₂)₂(H₂O)₄]²⁺.", "B3LYP-D4": 2.124}]}]}